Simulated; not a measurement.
{"formula": "Ti10BSb6", "space_group": "P-31m", "property": "orbital make-up of the electronic states", "method": {"name": "r²SCAN, with Löwdin's projections of the states", "program": "our DFT code", "known_error": "In our tests on 61 crystals, our DFT code and VASP agreed within 0.05 eV on a centre and 1 point on a share nine times in ten, but another choice of orbitals often changes a share by 10 to 60% of itself, and typically moves a centre by 0.1 eV, or by 0.3 for an early metal's d and 0.7 for a metal's p."}, "notes": ["Our DFT code projects the states on free atoms' orbitals, made orthogonal by Löwdin's method, and our own script averages over energy, so counts and shares are approximate.", "A shell's centre is the mean energy of the middle 80% of its filled states, over all its element's atoms, and its marks are the means around their 10% and 90% points. Its count includes its share of the bonds, so a formally empty shell has one too.", "Energies are from the Fermi level, and states are counted down to −17 eV. A shell may have gaps between its marks, so its centre is a mean and needn't be a level. Weight in a distant band can pull a mark far out, and the centre too.", "Densities of states are of both spins, and are converged to about 5%, except beside narrow peaks and in dips. Those at the Fermi level are averaged over about 0.1 eV, so beside a steep edge they take in its tail.", "The rest of the states lies in shells that aren't named, such as most elements' outer s, or in no orbital, as between the atoms. Most metals' empty p shells aren't projected on, so their neighbours' counts and shares take in part of that weight.", "These states are calculated without spin–orbit coupling, which would split Sb 5p."], "values": {"filled_shells": {"Ti 3d": {"electrons_per_atom": 3.1, "centre_eV": -1.75, "lower_mark_eV": -5.1, "upper_mark_eV": -0.3}, "B 2p": {"electrons_per_atom": 2.7, "centre_eV": -2.43, "lower_mark_eV": -4.9, "upper_mark_eV": -1.1}, "Sb 5s": {"electrons_per_atom": 1.5, "centre_eV": -10.63, "lower_mark_eV": -11.9, "upper_mark_eV": -7.3}, "Sb 5p": {"electrons_per_atom": 3.7, "centre_eV": -4.07, "lower_mark_eV": -6.3, "upper_mark_eV": -2.2}}, "states_at_the_fermi_level_per_eV_per_atom": 0.67, "mean_states_per_eV_per_atom_in_ranges_from_the_fermi_level": {"−1.5 to 0 eV": 0.72, "−0.3 to 0 eV": 0.78, "0 to 0.3 eV": 0.57, "0 to 1.5 eV": 0.95}, "shares_at_the_fermi_level_percent": {"Ti 3d": 90, "Sb 5p": 3, "the rest": 6}, "states_at_the_fermi_level_per_eV_per_atom_of_its_element": {"Ti 3d": 1.03, "B 2p": 0.047, "Sb 5s": 0.004, "Sb 5p": 0.055}}, "structure": {"cell": {"a": 7.998, "c": 5.435}, "sites": [["Ti", "2c", "1/3", "2/3", 0], ["Ti", "2d", "1/3", "2/3", 0.5], ["Ti", "6k", 0.2336, 0, 0.2409], ["B", "1a", 0, 0, 0], ["Sb", "6k", 0.3935, 0, 0.746]], "relaxed_in": "r²SCAN", "starting_structure": "a calculated one from the Alexandria database"}, "ground_state": {"method": "r²SCAN", "program": "our DFT code", "energy_above_hull_meV_per_atom": 0, "magnetic_order": "none"}, "notes_on_the_results": {"notes": ["Within 1.5 eV of the Fermi level the density of states, per eV and atom and averaged over about 0.1 eV, is highest (1.42) at +1.00 eV. Within 1.5 eV of the Fermi level it is lowest (0.53) at −1.45 eV."]}, "run_times": {"this_property": ["Our DFT code, r²SCAN single point with density of states (17 atoms, 175 k-points, 1,200-point k-mesh for the density of states): 44 s on 16 vCPUs (AMD EPYC)."]}}